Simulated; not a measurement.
{"formula": "PbS", "space_group": "Fm-3m", "property": "a dopant's or impurity's charge states, levels and formation energy", "of": {"defect": "interstitial F"}, "series": ["Guests between the atoms in PbS (Fm-3m)", "F between the atoms in different crystals"], "results": {"r²SCAN+rVV10": {"method": {"name": "r²SCAN+rVV10 supercell at one k-point, searched from several starting structures in PBEsol, corrected for its size, and set against HSE06's band edges, with the energies of the states that are stable or nearly so from a larger supercell of 128 atoms at four k-points", "program": "VASP 6.6.1 for the supercells and the alignment of the band edges, and our DFT code for the host's permittivities, gap in HSE06 and competing phases, with our own scripts for the search, the relaxations and the size correction", "known_error": "As it's run here, against 10 measured levels of interstitials (all in Si or Ge), this method was 0.08 eV off on average, or 7% of the gap (18% at worst), where guessing mid-gap is 27% off. Any that it didn't find in the gap (2) count as at its edge. That passed our mark. For impurities of all sorts it missed our pass mark in Ge, since it lacked over a fifth of the levels and it often mistook the change from one guest to another: 29 levels were 24% of the gap off on average, and mostly too high. The tests of the method as it's run here weren't blind: the calculation, and our rules for which values count, were refined after results on those cases had been seen, though nothing was fitted to them. Formation energies were checked only for 8 interstitial 3d metals in Si, and were 0.43 eV (16%) from measured ones on average, and mostly too low.", "formation_energies": "They are VASP's, all raised by 0.02 eV, which is our DFT code's difference from it on single points at a charge of −1, each with its own elements. That is because VASP's PAW files here are lighter."}, "values": {"host_band_gap_in_HSE06_eV": 0.8, "stable_charges": [0, -1], "transition_levels": [{"charges": "0/-1", "rests_on": "a hydrogen-like model with r²SCAN's band mass", "above_valence_band_eV": 0.0, "below_conduction_band_eV": 0.8, "kind": "shallow acceptor"}], "formation_energy_with_fermi_level_at_valence_band_top_eV": {"0": 0.91, "-1": 0.91}, "formation_energy_with_fermi_level_in_mid_gap_eV": 0.51, "growth_for_these_energies": {"favours_the_defect": "most", "chemical_potentials_from_elements_at_0_K_eV": {"F": -3.22}, "in_equilibrium_with": ["elemental S", "solid PbF₂ from the Materials Project"]}}, "bader_charges": {"method": "Bader's partition of r²SCAN+rVV10's density in our DFT code, on VASP's structures and spins, in units of e. They are usually much smaller than formal charges.", "by_the_cell's_charge": {"−1": {"guest": -0.81, "nearest_neighbours": [{"element": "Pb", "count": 4, "mean_charge": 1.14, "in_the_perfect_crystal": 1.06}, {"element": "S", "count": 4, "mean_charge": -1.05, "in_the_perfect_crystal": -1.06}]}}}, "second_code": {"method": "Our DFT code repeated the stable states in r²SCAN+rVV10 as single points on VASP's structures and spins, with its own PAW files and its own energies of the elements. It then searched each for a lower electronic state, with the spin free and the atoms held. The structures, the band edges, any change in a larger supercell and any hydrogen-like estimate are taken from the first calculation, so those aren't checked.", "formation_energy_from_the_elements_in_mid_gap": {"VASP_eV": -2.73, "dft_eV": -2.72, "difference_as_percent": 0.6}, "search_by_charge": {"−1": "It found no state more than 0.05 eV lower."}}}, "HSE06": {"method": {"name": "HSE06 supercell at one k-point, with the atoms relaxed from where r²SCAN+rVV10 left them after a search in PBEsol, and corrected for its size, with r²SCAN+rVV10's changes of energy in a larger supercell of 128 atoms at four k-points", "program": "Our DFT code, after the semilocal runs in VASP 6.6.1, with our own scripts for the search, the relaxations and the size correction", "known_error": "As it's run here, against 9 measured levels of interstitials (all in Si or Ge), this method was 0.13 eV off on average, or 12% of the gap (28% at worst), where guessing mid-gap is 26% off. Any that it didn't find in the gap (2) count as at its edge. That missed our pass mark, since it lacked over a fifth of the levels. It gave no value for 1 more. For impurities of all sorts it missed our pass mark in Ge, since it lacked over a fifth of the levels and it often mistook the change from one guest to another: 30 levels were 24% of the gap off on average, and mostly too high. The tests of the method as it's run here weren't blind: the calculation, and our rules for which values count, were refined after results on those cases had been seen, though nothing was fitted to them."}, "values": {"host_band_gap_eV": 0.8, "stable_charges": [0, -1], "transition_levels": [{"charges": "0/-1", "rests_on": "a hydrogen-like model with r²SCAN's band mass", "above_valence_band_eV": 0.0, "below_conduction_band_eV": 0.8, "kind": "shallow acceptor"}]}}, "DD-RSH-CAM": {"method": {"name": "DD-RSH-CAM supercell at one k-point, with the atoms relaxed from where r²SCAN+rVV10 left them after a search in PBEsol, and corrected for its size, with r²SCAN+rVV10's changes of energy in a larger supercell of 128 atoms at four k-points", "program": "Our DFT code, after the semilocal runs in VASP 6.6.1, with our own scripts for the search, the relaxations and the size correction", "known_error": "As it's run here, against 9 measured levels of interstitials (all in Si or Ge), this method was 0.23 eV off on average, or 20% of the gap (54% at worst), and mostly too high, where guessing mid-gap is 26% off. Any that it didn't find in the gap (2) count as at its edge. That missed our pass mark, since it lacked over a fifth of the levels. It gave no value for 1 more. For impurities of all sorts it missed our pass mark in Ge, since it lacked over a fifth of the levels and it often mistook the change from one guest to another: 30 levels were 23% of the gap off on average, and mostly too high. The tests of the method as it's run here weren't blind: the calculation, and our rules for which values count, were refined after results on those cases had been seen, though nothing was fitted to them."}, "values": {"host_band_gap_eV": 0.59, "stable_charges": [0, -1], "transition_levels": [{"charges": "0/-1", "rests_on": "a hydrogen-like model with r²SCAN's band mass", "above_valence_band_eV": 0.0, "below_conduction_band_eV": 0.59, "kind": "shallow acceptor"}]}}}, "formation_energy_from_the_elements_in_mid_gap": {"about": "The guest comes from its element at 0 K, and any atom that it replaces returns to its own, so no compound limits their chemical potentials. The Fermi level is in the middle of HSE06's gap, and each method has its own lowest charge there. The elements have r²SCAN's structures and magnetic orders in each method, but for weak moments and moves worth under 0.05 eV, and any change that r²SCAN found in a larger supercell is added in each. Unless it's noted otherwise, the r²SCAN and rev-vdW-DF2 values are VASP's, shifted by our DFT code's difference from it on single points in r²SCAN. The HSE06 value comes from the same code and supercells as its levels, with no dispersion forces. The rev-vdW-DF2 value comes from single points in VASP on r²SCAN's structures and spins, at each charge within 0.5 eV of the lowest in r²SCAN. HSE06's and rev-vdW-DF2's formation energies haven't been checked against measurements.", "r²SCAN+rVV10": {"program": "VASP, shifted towards our DFT code", "charge": -1, "energy_eV": -2.72}, "HSE06": {"program": "our DFT code", "charge": -1, "energy_eV": -2.27, "by_charge_with_fermi_level_at_valence_band_top_eV": {"−1": -1.87}}, "rev-vdW-DF2": {"program": "VASP, shifted towards our DFT code", "charge": -1, "energy_eV": -2.54}, "agreement": {"on_the_sign": "they agree", "spread_eV": 0.45, "spread_as_percent_of_the_mean_size": 18}}, "explaining_quantities": {"about": "These are for the first supercell, and the charges that came out stable, except those whose energy is only an estimate. Each functional relaxes from the last one's structure, and stops once it's predicted to gain under 8 meV more (16 in r²SCAN, after its first step), so distances may be a few hundredths of an Å off its own minimum, or still the last one's. One k-point can split bonds that should be equal, by as much as 6% for a soft centre in a narrow gap, and so a splitting of that size doesn't show a real distortion. A guest's move off its site may be false too. Orbitals are Kohn–Sham ones at the supercell's one k-point, which misses the band edges, and count from that functional's own valence-band top with no correction for the cell's charge, so they aren't transition levels. The nearest atoms needn't all be bonded.", "host_band_edges_on_r²SCAN+rVV10's_structure_with_the_mean_potentials_aligned": {"r²SCAN+rVV10": {"valence_band_top_eV": 0.0, "conduction_band_bottom_eV": 0.6}, "HSE06": {"valence_band_top_eV": -0.15, "conduction_band_bottom_eV": 0.66}}, "host_static_permittivity_in_r²SCAN_principal_values": [217.1, 217.1, 217.1], "r²SCAN+rVV10": {"moments_and_shares": "within VASP's atomic spheres", "by_charge": {"-1": {"no_atom_moved_in_this_functional": true, "nearest_atoms_Å": {"Pb": [2.47, 2.48, 2.48, 2.48], "S": [2.82, 2.82, 2.84, 2.84]}, "largest_move_of_a_host_atom_Å": 0.27, "the_cell's_moment_μB": 0, "highest_filled_orbital": {"eV": -0.34, "percent_on_the_guest": 0}, "lowest_empty_orbital": {"eV": 0.95, "percent_on_the_guest": 0}}}}, "HSE06": {"moments_and_shares": "Hirshfeld's and Voronoi's, in our DFT code", "by_charge": {"-1": {"nearest_atoms_Å": {"Pb": [2.49, 2.5, 2.5, 2.5], "S": [2.84, 2.84, 2.86, 2.86]}, "largest_move_of_a_host_atom_Å": 0.28, "the_cell's_moment_μB": 0, "highest_filled_orbital": {"eV": -0.4, "percent_on_the_guest": 0}, "lowest_empty_orbital": {"eV": 1.18, "percent_on_the_guest": 0}}}}, "DD-RSH-CAM": {"moments_and_shares": "Hirshfeld's and Voronoi's, in our DFT code", "by_charge": {"-1": {"nearest_atoms_Å": {"Pb": [2.46, 2.47, 2.47, 2.48], "S": [2.83, 2.83, 2.85, 2.85]}, "largest_move_of_a_host_atom_Å": 0.27, "the_cell's_moment_μB": 0, "highest_filled_orbital": {"eV": -0.43, "percent_on_the_guest": 0}, "lowest_empty_orbital": {"eV": 0.97, "percent_on_the_guest": 0}}}}}, "structure": {"host": {"relaxed_in": "r²SCAN+rVV10", "relaxed_by": "our DFT code", "cell": {"a": 5.942}, "sites": [["Pb", "4a", 0, 0, 0], ["S", "4b", 0.5, 0.5, 0.5]], "starting_structure": "a measured one from the Crystallography Open Database"}, "defect_in_r²SCAN+rVV10": {"supercell_vectors_Å": [[8.913, 0.0, -8.913], [0.0, 8.913, -8.913], [8.913, 8.913, 0.0]], "the_16_nearest_atoms_from_the_guest_by_charge_Å": {"-1": [["Pb", 1.44, -1.4, -1.43], ["Pb", -1.44, -1.41, 1.44], ["Pb", -1.43, 1.43, -1.43], ["Pb", 1.43, 1.43, 1.43], ["S", -1.62, -1.63, -1.63], ["S", 1.64, -1.63, 1.62], ["S", -1.62, 1.67, 1.62], ["S", 1.63, 1.67, -1.63], ["S", -1.48, -4.39, 1.49], ["S", 1.49, -4.38, -1.49], ["S", 1.48, 4.42, 1.48], ["S", -1.47, 4.42, -1.48], ["S", -4.43, -1.48, 1.48], ["S", -4.42, 1.5, -1.49], ["S", 1.49, 1.5, 4.42], ["S", -1.49, 1.5, -4.43]]}}}, "notes": {"on all the methods": ["Charges from +1 to −1 were calculated, in a supercell of 54 atoms whose images lie 12.6 Å apart. There, at one mean-value k-point, away from Γ, VASP relaxed 26 defect structures with PBEsol, and then, with r²SCAN+rVV10, the best at each charge that the defect held. A relaxation stops, often at its first step in the second functional, once it is predicted to gain under 4 meV more in the first or 8 meV in the second (16 after its first step), and that gain is counted. One that runs out of steps may have up to 50 meV left. The size correction (after Kumagai and Oba) uses a static permittivity of over 200. Of the structures in PBEsol, 16 began from random places, at a charge of −1. An earlier best structure at each such charge was also relaxed further in PBEsol, towards a tolerance of 0.2 meV. Where PBEsol left other forms near the best there, the lowest few were relaxed in r²SCAN+rVV10 too. Last, two in PBEsol began from the best structure of a nearby charge. That stage found no clearly lower state that is counted.", "Only its likeliest places and some random ones were calculated, so a lower one may have been missed.", "A guest that takes a host atom's site, and leaves that atom between the others, can count as this defect too, but the search often misses such forms. The values aren't compared with those of the two as separate defects, which may cost less.", "Only the nearest neighbours are listed, so longer bonds may be left out.", "Every value leaves out spin–orbit coupling, which in r²SCAN+rVV10 narrows the host's gap by 0.48 eV (82%).", "The host was relaxed with its symmetry kept. On a coarser k-mesh that both codes took, VASP's gap with the supercell's PAW files differs from our DFT code's in HSE06 by +0.011 eV (+1.4%), and in DD-RSH-CAM by +0.051 eV (+8.7%). The conduction-band bottom is set by our DFT code's gap, so depths below it from VASP's cells would change by as much against VASP's own.", "DD-RSH-CAM's share of exact exchange comes from the electronic permittivity in r²SCAN, and wasn't made self-consistent. Fitted to the screening in the random-phase approximation on r²SCAN's bands, its inverse range is 1.22 Å⁻¹.", "Spin–orbit coupling closes the host's gap in r²SCAN, or nearly does, and may invert its bands, so that gap's change may understate how far the edges move.", "The search can still miss a lower structure. In 91 settled defects of a random sample, twelve further random starting structures at each charge that they held lowered the least energy at some Fermi level by over 0.1 eV in 11, in r²SCAN's first supercell. The median of those falls was 0.4 eV (17% of the gap), and the largest 1.9 eV. Counting unstable charges too, 27 of 424 states fell by over 0.1 eV. This record's search had one more round than was tested there, and how often that still misses a structure wasn't measured.", "To scale any error here, 0.1 eV is 12% of this crystal's gap in HSE06. The tests and other runs of ours that the methods' notes cite mostly used earlier builds of the programs."], "on r²SCAN+rVV10": ["Aligned by the mean electrostatic potential, HSE06's valence-band top lies 0.15 eV below r²SCAN+rVV10's, and its conduction-band bottom 0.06 eV above r²SCAN+rVV10's, whose gap is 0.60 eV with the supercell's settings. Unless it is said below, a deep level stays put while those edges move, so its depth changes by that edge's shift.", "With r²SCAN+rVV10, VASP also relaxed the states that are stable or nearly so in a larger supercell, of 128 atoms whose images lie 16.8 Å apart, and corrected them likewise. That changed their energies by +0.03 eV at −1. In that cell they and the perfect crystal were last relaxed with four k-points in place of one, which by itself changed their energies by up to 0.02 eV. The results include those changes, while the structures are the first cell's. Any other charge takes the change of the nearest one that was repeated. Counting from the valence-band top, the first cell alone gave (0/−1) shallow, under 0.01 eV from the valence-band top by a hydrogen-like model.", "The level (0/−1) is shallow: no deeper state of its hole was found by a search that began in PBEsol, and a hydrogen-like model with a calculated band mass of 0.16 free-electron masses binds it by under 0.01 eV. No positive state was found to be stable in the gap (though the crossing (+1/−1) lies only 0.39 eV inside the valence band).", "At a charge of −1, it has 4 Pb at 2.48 Å and 4 S at 2.82 to 2.84 Å.", "At a charge of +1 it or the atoms near it can rearrange, but the best such structure that was found misses being stable by 0.77 eV where it comes nearest: it has 3 Pb at 2.41 to 2.53 Å and 1 S at 2.57 Å, and one S atom has moved 1.6 Å away from it, and two S have formed a bond of 2.11 Å.", "From its element at 0 K, whatever else that would form, it costs 3.22 eV less.", "F₂ is taken as no richer than at 1000 K and 1 bar, and all else is at 0 K.", "The chemical potentials rest on energies at 0 K in r²SCAN+rVV10, by our DFT code, of the elements, the host and any competing phases, each relaxed within its symmetry and searched for lower magnetic states in small cells. Those phases were picked from lists of known and predicted crystals by earlier calculations and learned potentials' estimates, so one may have been missed. Unmeasured cells that seem to be only the host with a little of the guest weren't counted."], "on HSE06": ["Our DFT code then relaxed the perfect cell and three of the defect's structures in HSE06, on the same lattice but without dispersion forces. The perfect cell's atoms hardly moved. The valence-band top is the perfect cell's highest level, moved by HSE06's step from its k-point to the true top, and the gap of 0.8 eV is HSE06's by our DFT code.", "At each structure's end our DFT code searched for a lower electronic state, with the net spin free. The atoms were held in that search, so it can miss a state that is lower only once they have moved. For the states that count it found none more than 0.03 eV lower.", "With r²SCAN+rVV10, VASP also relaxed the states that are stable or nearly so in a larger supercell, of 128 atoms whose images lie 16.8 Å apart, and corrected them likewise. That changed their energies by +0.03 eV at −1. In that cell they and the perfect crystal were last relaxed with four k-points in place of one, which by itself changed their energies by up to 0.02 eV. HSE06 wasn't run in that cell, and its energies at those charges are given the same changes. Any other charge takes the change of the nearest one that was repeated.", "As the Fermi level rises through the gap, the defect's charge goes from 0 to −1. (0/−1) is shallow: no deeper state of its hole was found, and a hydrogen-like model with a calculated band mass of 0.16 free-electron masses binds it by under 0.01 eV. No positive state was found to be stable in the gap (though the crossing (+1/−1) lies only 0.26 eV inside the valence band).", "Counting from the valence-band top, the study from r²SCAN+rVV10's energies, in the same gap, has (0/−1) shallow, under 0.01 eV from the valence-band top by a hydrogen-like model.", "At a charge of −1, it has 4 Pb at 2.50 Å and 4 S at 2.85 Å.", "At a charge of +1 it can rearrange, but the best such structure that was found misses being stable by 0.52 eV where it comes nearest: it has 3 Pb at 2.41 to 2.53 Å and 1 S at 2.58 Å, and one S atom has moved 1.6 Å away from it, and two S have formed a bond of 2.10 Å.", "In HSE06 some of the charge is in a band at a charge of 0, so that state is left out.", "The defect's own relaxation in HSE06 gained 0.02 eV at +1 and 0.02 eV at −1.", "These further numbers aren't settled. A state at a charge of 0 isn't counted, since some of the charge is in a band. If it is counted, then by HSE06's own states, at +1, 0 and −1, (0/−1) lies 0.28 eV inside the valence band. The energy of so spread a hole depends on the cell. At its one k-point, the perfect crystal's highest filled level lies 0.40 eV below the valence-band top, and the hole gains up to 0.09 eV by exchange with itself.", "A shallow level's depth isn't the hybrid's own, since the model takes the mass and permittivity that the study in r²SCAN used."], "on DD-RSH-CAM": ["Our DFT code then relaxed the perfect cell and three of the defect's structures in DD-RSH-CAM, on the same lattice but without dispersion forces. The perfect cell's atoms hardly moved. The valence-band top is the perfect cell's highest level, moved by DD-RSH-CAM's step from its k-point to the true top, and the gap of 0.6 eV is DD-RSH-CAM's by our DFT code. DD-RSH-CAM's share of exact exchange falls from 100% at short range to 7% at long range, which is the inverse of the crystal's electronic permittivity, and is half way between at 0.4 Å.", "At each structure's end our DFT code searched for a lower electronic state, with the net spin free. The atoms were held in that search, so it can miss a state that is lower only once they have moved. For the states that count it found none more than 0.03 eV lower.", "With r²SCAN+rVV10, VASP also relaxed the states that are stable or nearly so in a larger supercell, of 128 atoms whose images lie 16.8 Å apart, and corrected them likewise. That changed their energies by +0.03 eV at −1. In that cell they and the perfect crystal were last relaxed with four k-points in place of one, which by itself changed their energies by up to 0.02 eV. DD-RSH-CAM wasn't run in that cell, and its energies at those charges are given the same changes. Any other charge takes the change of the nearest one that was repeated.", "As the Fermi level rises through the gap, the defect's charge goes from 0 to −1. (0/−1) is shallow: no deeper state of its hole was found, and a hydrogen-like model with a calculated band mass of 0.16 free-electron masses binds it by under 0.01 eV. No positive state was found to be stable in the gap (though the crossing (+1/−1) lies only 0.40 eV inside the valence band).", "Counting from the valence-band top, the study from r²SCAN+rVV10's energies, in HSE06's gap of 0.8 eV, has (0/−1) shallow, under 0.01 eV from the valence-band top by a hydrogen-like model.", "At a charge of −1, it has 4 Pb at 2.47 Å and 4 S at 2.83 to 2.85 Å.", "In DD-RSH-CAM some of the charge is in a band at a charge of 0, so that state is left out.", "The defect's own relaxation in DD-RSH-CAM gained 0.02 eV at +1 and 0.01 eV at −1.", "These further numbers aren't settled. A state at a charge of 0 isn't counted, since some of the charge is in a band. If it is counted, then by DD-RSH-CAM's own states, at +1, 0 and −1, (0/−1) lies 0.29 eV inside the valence band. The energy of so spread a hole depends on the cell. At its one k-point, the perfect crystal's highest filled level lies 0.43 eV below the valence-band top, and the hole gains up to 0.12 eV by exchange with itself.", "A shallow level's depth isn't the hybrid's own, since the model takes the mass and permittivity that the study in r²SCAN used."]}, "run_times": ["HSE06 single point, with a search for lower states, in our DFT code (54 atoms): 1,338 s on 8 vCPUs (Intel Xeon).", "HSE06 relaxation, with a search for lower states, in our DFT code, 4 runs (54 to 55 atoms): 324 to 4,749 s each on 8 vCPUs (Intel Xeon).", "HSE06 band edges of the host in our DFT code (2 atoms): 18 s on 16 vCPUs (Intel Xeon).", "DD-RSH-CAM single point, with a search for lower states, in our DFT code (54 atoms): 487 s on 8 vCPUs (AMD EPYC).", "DD-RSH-CAM relaxation, with a search for lower states, in our DFT code, 4 runs (54 to 55 atoms): 248 to 2,674 s each on 8 vCPUs (AMD EPYC, Intel Xeon).", "DD-RSH-CAM band edges of the host in our DFT code (2 atoms): 14 s on 16 vCPUs (AMD EPYC).", "HSE06 single point of a reference in our DFT code (2 atoms): 5 s on 8 vCPUs (AMD EPYC).", "r²SCAN+rVV10 single point, with a search for lower states, in our DFT code, 2 runs (54 to 55 atoms): 60 to 134 s each on 8 vCPUs (AMD EPYC, Intel Xeon).", "r²SCAN+rVV10 single point of a reference in our DFT code (2 atoms): 4 s on 8 vCPUs (AMD EPYC)."]}